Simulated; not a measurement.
{"formula": "Sc4NiSi8", "space_group": "Pmm2", "property": "relaxed structure and formation energy", "method": {"name": "r²SCAN", "program": "dft", "known_error": "On alloys and other crystals with few anions or none in our tests, it missed measured formation enthalpies by 0.05 eV per atom and volumes by 1.5% on average. Its competing phases and elements may have used any of our builds. Put on one zero, their energies agreed within 0.13 meV per atom in nine of ten, but about one magnetic run in fifty ended in another state."}, "notes": ["A learned potential took the relaxation's first steps, and DFT finished it. No distortion of lower symmetry was looked for, except any that an order of spins or orbitals brings, so the crystal may be unstable against one.", "The hull is built from a list of measured and predicted phases of these elements, in the same method. Most of those were relaxed by a learned potential and then loosely by DFT, which in a few left the potential's cell as it was.", "In our tests the cohesive energies of 22 transition metals missed by 0.4 eV per atom on average, and a compound carries its elements' errors in proportion.", "The states at the Fermi level are averaged over about 0.1 eV.", "A label such as Sc1 counts that element's sites, in the structure's order.", "The formation energy is relative to hcp Sc (ferromagnetic in r²SCAN, unlike the real metal; the moments lower that metal by about 40 meV per Sc atom), ferromagnetic fcc Ni and diamond Si.", "Our list of phases has no other structure of this formula, so none was compared."], "values": {"formation_energy_eV_per_atom": -0.579, "energy_above_hull_meV_per_atom": 69, "cohesive_energy_eV_per_atom": 5.05, "band_gap_eV": 0.0, "states_at_fermi_level_per_eV_per_atom": 0.27, "unenhanced_sommerfeld_coefficient_mJ_per_K2_per_mol_of_atoms": 0.63, "density_g_per_cm3": 3.64, "volume_Å3_per_atom": 16.23, "magnetic_order": "none", "dimensions_of_bonding": 3, "is_polar": true, "nearest_neighbours_Å": {"Ni–Si": 2.2, "Si–Si": 2.35, "Sc–Si": 2.75}, "neighbours": {"Sc1": "10 Si (6 at 2.78, 2 at 2.81 and 2 at 2.98 Å), 1 Ni at 3.28 Å and 2 Sc at 3.58 Å", "Sc2": "10 Si at 2.75 to 2.89 Å and 6 Sc (2 at 3.68, 2 at 3.72 and 2 at 3.78 Å)", "Sc3": "10 Si (4 at 2.75, 4 at 2.85 and 2 at 2.91 Å) and 2 Sc at 3.58 Å", "Sc4": "10 Si at 2.83 to 3.08 Å, 4 Ni at 2.91 Å and 6 Sc (2 at 3.68, 2 at 3.72 and 2 at 3.78 Å)", "Ni": "5 Si (1 at 2.20, 2 at 2.22 and 2 at 2.24 Å) and 4 Sc at 2.91 Å", "Si1 and Si8": "4 Si at 2.65 Å and 4 Sc at 2.85 to 2.86 Å", "Si2": "1 Ni at 2.20 Å, 2 Si at 2.35 Å and 6 Sc (4 at 2.83 and 2 at 2.89 Å)", "Si3, Si5 and Si7": "2 Si at 2.35 to 2.37 Å (103 to 105° apart) and 6 Sc at 2.75 to 3.07 Å", "Si4 and Si6": "2 Ni at 2.22 to 2.24 Å (114 to 115° apart), 4 Si at 2.65 Å and 4 Sc at 2.78 to 3.08 Å"}, "shortest_distances_of_other_pairs_Å": {"Ni–Ni": 3.72}, "lowest_mixture_of_other_formulas": [{"formula": "Sc2NiSi6", "space_group": "C2/m", "share_of_atoms": 0.692, "formation_energy_eV_per_atom": -0.55, "structure_is_from": "our own calculations"}, {"formula": "ScSi", "space_group": "Cmcm", "share_of_atoms": 0.308, "formation_energy_eV_per_atom": -0.87, "structure_is_from": "the Materials Project"}], "energy_above_that_mixture_meV_per_atom": 69}, "structure": {"cell": {"a": 3.717, "b": 3.776, "c": 15.037}, "sites": [["Sc", "1a", 0, 0, 0], ["Sc", "1b", 0, 0.5, 0.4897], ["Sc", "1c", 0.5, 0, 0.2033], ["Sc", "1d", 0.5, 0.5, 0.7008], ["Ni", "1a", 0, 0, 0.7816], ["Si", "1a", 0, 0, 0.3473], ["Si", "1a", 0, 0, 0.6353], ["Si", "1b", 0, 0.5, 0.1534], ["Si", "1b", 0, 0.5, 0.8615], ["Si", "1c", 0.5, 0, 0.5399], ["Si", "1c", 0.5, 0, 0.8626], ["Si", "1d", 0.5, 0.5, 0.0557], ["Si", "1d", 0.5, 0.5, 0.345]], "relaxed_in": "r²SCAN", "before_relaxation": {"source": "a calculated one from the Alexandria database", "space_group": "Pmm2", "cell": {"a": 3.73, "b": 3.8, "c": 14.928}, "sites": [["Sc", "1a", 0, 0, 0], ["Sc", "1b", 0, 0.5, 0.4869], ["Sc", "1c", 0.5, 0, 0.1999], ["Sc", "1d", 0.5, 0.5, 0.697], ["Ni", "1a", 0, 0, 0.7796], ["Si", "1a", 0, 0, 0.3443], ["Si", "1a", 0, 0, 0.6311], ["Si", "1b", 0, 0.5, 0.1547], ["Si", "1b", 0, 0.5, 0.8612], ["Si", "1c", 0.5, 0, 0.5327], ["Si", "1c", 0.5, 0, 0.8631], ["Si", "1d", 0.5, 0.5, 0.0524], ["Si", "1d", 0.5, 0.5, 0.3416]]}}, "notes_on_the_results": {"notes": ["The relaxed crystal is itself among the listed phases, one from Alexandria.", "No lower state came from starting with parallel or opposed spins."]}, "run_times": {"relaxation_and_ground_state": ["The learned potential PET-OMat, first guess at the structure, which DFT may not use (13 atoms): 10 s on 4 vCPUs (AMD EPYC).", "r²SCAN single point, 10 runs (13 atoms): from 17 s (192 k-points, light settings) to 37 s (160 k-points, spin-polarised, light settings) on 4 vCPUs (AMD EPYC), summing to 4.5 min.", "r²SCAN single point, 4 runs: from 10 s (13 atoms, 462 k-points) to 38 s (26 atoms, 96 k-points, spin-polarised, light settings) on 16 vCPUs (AMD EPYC), summing to 1.8 min.", "r²SCAN relaxation (13 atoms, 196 k-points, 6 steps): 16 s on 16 vCPUs (AMD EPYC).", "r²SCAN single point with band energies (13 atoms, 224 k-points, bands at 226 k-points): 20 s on 16 vCPUs (AMD EPYC).", "Together these used 57 vCPU-minutes."]}}